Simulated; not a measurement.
{"formula": "Pr4N2Te3", "space_group": "Pnma", "property": "surface energy and band edges", "of": {"face": "(1 0 1)", "termination": "2 Te, with Te at 0.47 Å beneath it as cut"}, "method": {"name": "r²SCAN+rVV10 on a slab, with HSE06 for the band edges that are marked so", "program": "our DFT code", "known_error": "In our tests on ten faces, ionisation energies were on average 0.4 eV off in HSE06 and 0.8 in r²SCAN, and up to 1.1 and 1.7 too low (MgO), and seven faces' affinities 0.3 and 0.4 eV off on average, and up to 0.9 and 1.2; the surface energy is untested."}, "notes": ["The band edges leave out the 4f levels of Pr, which may really lie in the gap and set the ionisation energy or the affinity.", "The slab is bare and stoichiometric. A learned potential (PET-OMat) chose its cut and starting positions, from which r²SCAN+rVV10 relaxed it, with its middle held. A reconstruction may have been missed.", "The values leave out spin–orbit coupling.", "The remaining notes are on the crystal's structure and ground state.", "Pr is calculated as trivalent, with its 4f electrons held in the core, so their moment and levels are left out. Its PAW file is pslibrary's, regenerated with an added f projector that was set by agreement with VASP.", "Without spin–orbit coupling, a narrow gap in r²SCAN+rVV10 of a compound of Sb, Te, Hg or Tl can be too wide as well as too narrow.", "The ground state's values with spin–orbit coupling are our DFT code's without it, plus the changes that VASP finds in r²SCAN, since our DFT code can't add it with our PAW files that hold 4f electrons in the core."], "caution": "The crystal's structure or ground state is in some doubt; see the notes after the results.", "structure": {"cell": {"a": 7.423, "b": 11.815, "c": 11.445}, "sites": [["Pr", "4c", 0.0918, 0.25, 0.1602], ["Pr", "4c", 0.2263, 0.25, 0.5304], ["Pr", "8d", 0.147, 0.0502, 0.8898], ["N", "8d", 0.0534, 0.622, 0.9669], ["Te", "4c", 0.4175, 0.25, 0.7732], ["Te", "8d", 0.0661, 0.5788, 0.6354]], "relaxed_in": "r²SCAN+rVV10", "starting_structure": "a calculated one from the Materials Project", "slab": {"atoms": 108, "thickness_A": 18.7, "surface_cell": {"a": 11.82, "b": 13.64, "gamma": 90.0}}}, "values": {"surface_energy_J_per_m2": 0.63, "ionisation_energy_eV": 4.32, "electron_affinity_eV": 3.35, "ionisation_energy_hse06_eV": 4.49, "electron_affinity_hse06_eV": 3.13, "gap_at_face_eV": 0.97, "tensile_surface_stress_averaged_over_directions_N_per_m": 0.9, "outer_atoms_move_out_from_slab_middle_A": {"Te": -0.21}}, "ground_state": {"method": "r²SCAN+rVV10", "program": "our DFT code", "energy_above_hull_meV_per_atom": 0, "magnetic_order_without_4f_moments": "none"}, "notes_on_the_results": {"notes": ["The cut breaks 13.6 Pr–Te (3.21 to 3.54 Å) bonds per nm², besides 2.5 Pr–Te (4.24 Å) contacts, for the two new faces together.", "The remaining notes are on the crystal's structure and ground state.", "Learned potentials relaxed some other structures of this formula and put them higher, and DFT didn't calculate them, so one may still be lower."]}, "run_times": {"this_property": ["The learned potential PET-OMat, first guess at the structure, which DFT may not use (36 atoms): 14 s on 4 vCPUs (AMD EPYC).", "The learned potential PET-OMat, screening and relaxations of candidate slabs, 3 runs (at most 128 atoms): from 52 s (1 face) to 7.5 min (14 faces) on 16 vCPUs, summing to 9.3 min.", "Our DFT code, r²SCAN+rVV10 relaxation in a fixed cell, 8 runs (cell with vacuum): from 40 s (36 atoms, 6 k-points, 6 steps) to 7.4 min (108 atoms, 6 k-points, 5 steps) on 16 vCPUs (Intel Xeon), summing to 24 min.", "Our DFT code, r²SCAN+rVV10 single point, 15 runs: from 17 s (72 atoms, 3 k-points, cell with vacuum) to 4.4 min (108 atoms, 8 k-points, cell with vacuum) on 16 vCPUs, summing to 25 min.", "Our DFT code, r²SCAN+rVV10 single point with band energies, 6 runs: from 22 s (36 atoms, 16 k-points, bands at 1 k-point) to 8.0 min (108 atoms, 8 k-points, bands at 14 k-points, cell with vacuum) on 16 vCPUs, summing to 25 min.", "Our DFT code, HSE06 single point with band energies (36 atoms, 4 k-points, bands at 1 k-point): 3.4 min on 32 vCPUs (Intel Xeon).", "Our DFT code, HSE06 single point, 3 runs (72 atoms, cell with vacuum): from 57 min (3 k-points) to 2.4 h (4 k-points) on 32 vCPUs (Intel Xeon), summing to 4.7 h.", "Our DFT code, HSE06 single point (36 atoms, 6 k-points, cell with vacuum): 25 min on 16 vCPUs (AMD EPYC).", "Together these used 180 vCPU-hours.", "These runs were for 4 cuts of its faces together."]}}